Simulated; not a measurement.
{"formula": "C4H12FeN10S4", "space_group": "P-1", "property": "electric field gradients and quadrupole couplings", "method": {"name": "r²SCAN+rVV10", "program": "dft", "known_error": "In our tests on 74 crystals, 83 quadrupole couplings of various elements lay typically 10% from the measured ones, and within 25% four times in five, though small ones can be far off."}, "notes": ["The gradients are for atoms at rest. Vzz is the tensor's principal value of largest size. A coupling is the size of eQVzz/h, for the isotope's tabulated quadrupole moment Q (Stone, IAEA, INDC(NDS)-0833, 2021). A site's number counts its element's sites in the structure's order.", "Our tests had no ²H, and no ¹⁴N in a molecule. Where water or a CH₃, NH₃ or NH₄ group turns, a measured coupling is an average, and can be far smaller.", "The remaining notes are on the crystal's structure and ground state.", "In a crystal of molecules, the gap in r²SCAN+rVV10 was typically 35 to 45% narrower than by G₀W₀ in our tests."], "caution": "Some of these results are doubtful; see the notes after them.", "structure": {"cell": {"a": 5.164, "b": 7.783, "c": 8.396, "alpha": 78.96, "beta": 84.48, "gamma": 87.22}, "sites": [["Fe", "1a", 0, 0, 0], ["C", "2i", 0.1123, 0.8588, 0.6867], ["C", "2i", 0.3419, 0.6882, 0.1515], ["N", "2i", 0.0695, 0.6737, 0.5008], ["N", "2i", 0.093, 0.2207, 0.2293], ["N", "2i", 0.1986, 0.1728, 0.0818], ["N", "2i", 0.1951, 0.8102, 0.5458], ["N", "2i", 0.2143, 0.8103, 0.0965], ["H", "2i", -0.015, 0.7219, 0.3958], ["H", "2i", 0.1811, 0.3166, 0.2706], ["H", "2i", 0.2054, 0.58, 0.4784], ["H", "2i", 0.2126, 0.286, -0.0038], ["H", "2i", 0.3556, 0.864, 0.4787], ["H", "2i", 0.3851, 0.1269, 0.1006], ["S", "2i", 0.2612, 0.0185, 0.7558], ["S", "2i", 0.4682, 0.4748, 0.7725]], "relaxed_in": "r²SCAN+rVV10", "starting_structure": "a measured one from the Crystallography Open Database"}, "values": {"sites": {"Fe": {"Vzz_1e21_V_per_m2": 5.09, "asymmetry": 0.73}, "C1": {"Vzz_1e21_V_per_m2": 2.55, "asymmetry": 0.42}, "C2": {"Vzz_1e21_V_per_m2": -2.65, "asymmetry": 0.12}, "N1": {"Vzz_1e21_V_per_m2": -12.1, "asymmetry": 0.84, "Vzz_axis": "at 64° to the line to its nearest atom, an H", "isotope": "14N", "quadrupole_coupling_size_MHz": 5.96, "highest_NQR_line_MHz": 5.72}, "N2": {"Vzz_1e21_V_per_m2": -10.3, "asymmetry": 0.65, "Vzz_axis": "at 89° to the line to its nearest atom, an H", "isotope": "14N", "quadrupole_coupling_size_MHz": 5.09, "highest_NQR_line_MHz": 4.65}, "N3": {"Vzz_1e21_V_per_m2": 9.45, "asymmetry": 0.77, "Vzz_axis": "towards a neighbouring N", "isotope": "14N", "quadrupole_coupling_size_MHz": 4.67, "highest_NQR_line_MHz": 4.41}, "N4": {"Vzz_1e21_V_per_m2": -11.1, "asymmetry": 0.41, "Vzz_axis": "at 88° to the line to its nearest atom, an H", "isotope": "14N", "quadrupole_coupling_size_MHz": 5.51, "highest_NQR_line_MHz": 4.69}, "N5": {"Vzz_1e21_V_per_m2": -2.62, "asymmetry": 0.23, "Vzz_axis": "towards a neighbouring C", "isotope": "14N", "quadrupole_coupling_size_MHz": 1.29, "highest_NQR_line_MHz": 1.05}, "H1": {"Vzz_1e21_V_per_m2": 3.34, "asymmetry": 0.18, "isotope": "2H", "quadrupole_coupling_size_MHz": 0.231, "highest_NQR_line_MHz": 0.184}, "H2": {"Vzz_1e21_V_per_m2": 3.09, "asymmetry": 0.18, "isotope": "2H", "quadrupole_coupling_size_MHz": 0.214, "highest_NQR_line_MHz": 0.17}, "H3": {"Vzz_1e21_V_per_m2": 3.37, "asymmetry": 0.17, "isotope": "2H", "quadrupole_coupling_size_MHz": 0.233, "highest_NQR_line_MHz": 0.185}, "H4": {"Vzz_1e21_V_per_m2": 3.07, "asymmetry": 0.14, "isotope": "2H", "quadrupole_coupling_size_MHz": 0.212, "highest_NQR_line_MHz": 0.167}, "H5": {"Vzz_1e21_V_per_m2": 3.39, "asymmetry": 0.22, "isotope": "2H", "quadrupole_coupling_size_MHz": 0.235, "highest_NQR_line_MHz": 0.189}, "H6": {"Vzz_1e21_V_per_m2": 3.05, "asymmetry": 0.13, "isotope": "2H", "quadrupole_coupling_size_MHz": 0.211, "highest_NQR_line_MHz": 0.165}, "S1": {"Vzz_1e21_V_per_m2": 21.1, "asymmetry": 0.16, "isotope": "33S", "quadrupole_coupling_size_MHz": 35.4, "highest_NQR_line_MHz": 17.8}, "S2": {"Vzz_1e21_V_per_m2": 22.1, "asymmetry": 0.09, "isotope": "33S", "quadrupole_coupling_size_MHz": 37.0, "highest_NQR_line_MHz": 18.5}}}, "ground_state": {"method": "r²SCAN+rVV10", "program": "dft", "energy_above_hull_meV_per_atom": 222, "magnetic_order": "none"}, "notes_on_the_results": {"notes": ["By Löwdin's projections, N1's p orbital along the axis of Vzz holds 1.78 electrons, and the two across it 1.17 each on average; N2's p orbital along the axis of Vzz holds 1.63 electrons, and the two across it 1.17 each on average; N4's p orbital along the axis of Vzz holds 1.64 electrons, and the two across it 1.17 each on average. These counts move charge from anions to cations, so they compare only between sites with like neighbours, and to about 0.03 electron. In our tests such counts followed large changes of a gradient, but not always those of about 10%.", "Where the asymmetry is near 1, Vzz's sign and axis say little.", "The remaining notes are on the crystal's structure and ground state.", "Its volume ends 8% smaller than in the measured structure from which it began. The calculation leaves out thermal and zero-point expansion.", "An atom of Fe has a shortest bond of 1.90 Å, against 2.12 in the starting structure. So it may have ended in a lower spin state than the real crystal's, and then the structure, moments and gap aren't the real one's."]}, "run_times": {"this_property": ["r²SCAN+rVV10 single point with electric field gradients (31 atoms, 120 k-points): 16 s on 16 vCPUs (Intel Xeon).", "r²SCAN+rVV10 single point (31 atoms, 120 k-points): 23 s on 16 vCPUs (Intel Xeon).", "Together these used 10 vCPU-minutes."]}}